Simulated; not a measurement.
{"formula": "Sr2CuO2Cl2", "space_group": "I4/mmm", "property": "the electronic and static permittivities, Born charges and optical vibrations at Γ", "method": {"name": "the dielectric response, starting from the crystal as relaxed in r²SCAN+D4", "program": "our DFT code", "run_in": "r²SCAN+D4, with HSE06's ε∞", "as_run": ["Our DFT code calculated the vibrations at Γ and the Born charges in r²SCAN+D4, from the forces and the Berry phases with atoms moved, for the relaxed crystal, in its magnetic order and averaged over that order's domains. Perturbation theory here doesn't take that functional with spin, so the electronic permittivity is HSE06's, on the same structure. In our tests HSE06's electronic permittivity was 5% below the measured one in MnO, and 7 to 25% below PBEsol+U's in four oxides."], "by_quantity": ["birefringence: HSE06, on the structure from r²SCAN+D4, of the electrons alone, at long wavelengths; in size", "electronic permittivity: HSE06, on the structure from r²SCAN+D4", "refractive index: HSE06, on the structure from r²SCAN+D4, of the electrons alone, at long wavelengths"], "in_general": "Perturbation theory gives the electronic permittivity and, except in most magnets, the Born charges. Where it can't take the ground state's functional, another stands in. Harmonic vibrations give the ions' part. Against measurements, r²SCAN's electronic permittivity was typically 5% off (HSE06's 2%), at worst 31% high or 66% low, and the top frequency 3%. Across 120 crystals, r²SCAN's static permittivity was typically 4% off below 20, and 21% above. Our DFT code gives the electrons' response and force constants. A repeat uses VASP. Our own scripts take slopes where runs give only forces or Berry phases, impose symmetry and sum rules, find the modes, and apply Gonze and Lee's formulas."}, "notes": ["Our DFT code calculated the vibrations at Γ and the Born charges in r²SCAN+D4, from the forces and the Berry phases with atoms moved, for the relaxed crystal, in its magnetic order and averaged over that order's domains. Perturbation theory here doesn't take that functional with spin, so the electronic permittivity is HSE06's, on the same structure. In our tests HSE06's electronic permittivity was 5% below the measured one in MnO, and 7 to 25% below PBEsol+U's in four oxides."], "structure": {"cell": {"a": 3.952, "c": 15.658}, "sites": [["Sr", "4e", 0, 0, 0.3926], ["Cu", "2a", 0, 0, 0], ["O", "4c", 0, 0.5, 0], ["Cl", "4e", 0, 0, 0.1829]], "relaxed_in": "r²SCAN+D4", "starting_structure": "a measured one from the Crystallography Open Database"}, "values": {"electronic_permittivity": "3.77 (in HSE06, on the structure from r²SCAN+D4)", "static_permittivity": 9.4, "refractive_index": "1.941 (in HSE06, on the structure from r²SCAN+D4)", "birefringence": "0.137 (in HSE06, on the structure from r²SCAN+D4)", "lowest_optical_vibration_at_Γ_in_cm⁻¹": "98 (in r²SCAN+D4)", "highest_vibration_at_Γ_without_the_longitudinal_shift_in_cm⁻¹": "516 (in r²SCAN+D4)", "highest_vibration_at_Γ_with_the_longitudinal_shift_in_cm⁻¹": 579}, "notes_on_the_results": {"notes": ["Electronic permittivity ε∞, with the ions held: 3.94 in the plane of a and b and 3.42 along c, with a mean of 3.77. Well below the gap and above the vibrations, the mean gives a refractive index of 1.941, and the birefringence is 0.137, with the lower index for a field along c.", "Born charges in e, as means over directions: Sr +2.46, Cu +2.02 (principal values +1.01, +2.52 and +2.52), O −2.18 (principal values −3.11, −1.86 and −1.57), Cl −1.29.", "Static permittivity, with the ions free and the cell held: 9.23 in the plane of a and b and 9.87 along c, with a mean of 9.44. Of the 5.68 that the ions add to the mean, 1.83 comes from the vibration at 174 cm⁻¹ (kinetic energy 48% Sr, 24% Cu and 22% Cl), 1.72 from that at 141 cm⁻¹ (55% Cl and 40% Sr) and 0.99 from that at 339 cm⁻¹ (85% O and 15% Cu). The lowest vibration that adds 0.1 or more is at 138 cm⁻¹ (57% Cl and 33% Cu), and adds 0.21. The polar vibrations' mean frequency, weighted by what each adds and taken over inverse squares, is 179 cm⁻¹.", "Optical vibrations at Γ, without the longitudinal shift, in cm⁻¹: 98 (×2), 138* (×2), 141*, 150*, 166, 174* (×2), 184 (×2), 225, 247, 339* (×2), 365*, 516* (×2). Those marked * are infrared-active. The lowest one's kinetic energy is 82% Sr and 18% Cl, and the highest one's 90% O. With the field that a long polar wave brings, the highest frequency in any direction is 579 cm⁻¹.", "For comparison, the crystal was relaxed again and calculated wholly in PBEsol, with a U of 7 eV on Cu, without dispersion forces. Its volume there is 1.4% smaller. That gives a mean electronic permittivity of 5.16 and a static one of 11.5, with the lowest vibration at 94 cm⁻¹."]}, "run_times": {"this_calculation": ["Our DFT code, r²SCAN+D4 finite-difference Γ-point phonons with their ground state (14 atoms, 120 k-points, spin-polarised): 7.1 min on 16 vCPUs (AMD EPYC).", "Our DFT code, r²SCAN+D4 single point with Berry-phase polarisation, 11 runs (14 atoms, 7×7×7 k-mesh, spin-polarised): 65 s to 2.9 min each on 16 vCPUs, summing to 21 min.", "Our DFT code, HSE06 single point (14 atoms, 36 k-points, spin-polarised): 33 s on 16 vCPUs (Intel Xeon).", "Our DFT code, HSE06 DFPT permittivity and Born charges with their ground state (14 atoms, 36 k-points, spin-polarised): 5.4 min on 32 vCPUs (AMD EPYC).", "Our DFT code, PBEsol+U single point, 6 runs (14 atoms, spin-polarised): from 4 s (24 k-points, light settings) to 13 s (200 k-points) on 4 vCPUs (AMD EPYC), summing to 45 s.", "Our DFT code, PBEsol+U search for the lowest filling of the orbitals, 2 runs (14 atoms, 15 k-points, spin-polarised, light settings): 3 s each on 4 vCPUs (AMD EPYC).", "Our DFT code, PBEsol+U relaxation (14 atoms, 72 k-points, spin-polarised, 5 steps): 7 s on 16 vCPUs (AMD EPYC).", "Our DFT code, PBEsol+U single point with band energies, 3 runs (14 atoms, 200 k-points, spin-polarised): from 8 s (bands at 44 k-points) to 11 s (bands at 106 k-points) on 16 vCPUs (AMD EPYC), summing to 29 s.", "Our DFT code, PBEsol+U DFPT Γ-point phonons, permittivity and Born charges with their ground state (14 atoms, 75 k-points, 672-point k-mesh for the field's response in a reduced basis, spin-polarised): 5.0 min on 16 vCPUs (AMD EPYC).", "Together these used 12 vCPU-hours."]}}